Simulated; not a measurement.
{"series": "adsorption of a growth species, as the crystal changes (reaction: GaCl(g) → GaCl*; face: (110); cover: none)", "what_changes": "the crystal", "about": "These values are gathered from the members' own records, and the series may have further members that aren't given here. A pair of members is compared in the methods that have both. The methods disagree on it if two put it in opposite orders, each by more than any stated margin, and it's otherwise too close to tell if one is within that margin. Signs are counted likewise. A percentage is null where the mean size is within the margin. Agreement between methods doesn't show that they're right.", "quantities": [{"quantity": "the adsorption energy, in eV", "methods_and_checks": ["Plane-wave PAW DFT on slabs in VASP 6.6.1, with no zero-point terms. A learned potential proposed the structures, r²SCAN+rVV10 converged them, and any other method is a single point on those. This sort of step hasn't been checked against measurements. Where 17 of our saddles' energies from the gas were set against experiments, mostly for small molecules on silicon and metals, r²SCAN+rVV10 was off by 0.38 eV on average (70% of their mean size), and too low in 16. On the same structures the error was 0.30 eV (55%) in rev-vdW-DF2, 0.28 eV (51%) in RPBE. These checks, and any counts of repeated searches, are from calculations in our DFT code, another code. On our DFT code's structures for 81 cases, VASP's barriers and energies differed from that code's by a mean 0.016 eV in r²SCAN+rVV10 (1.4% of their mean size), by 0.009 eV or less in HSE06-D3(BJ) and RPBE (under 1%), and by 0.031 eV in rev-vdW-DF2 (3%). In the 38 quickest of 64 cases that were repeated whole, r²SCAN+rVV10's values differed by a median 0.013 eV (1%). But three of those searches ended with another path or site, and had values up to fourfold, or 1.5 eV, apart. RPBE has no dispersion term, so can put a state that dispersion binds, as it does a large adsorbed molecule, far too high. The methods' agreement is therefore also counted without it."], "members": [{"member": "AlAs", "r²SCAN+rVV10": -1.81, "HSE06-D3(BJ)": -1.9, "rev-vdW-DF2": -1.55, "RPBE": -0.84}, {"member": "GaP", "r²SCAN+rVV10": -1.56, "HSE06-D3(BJ)": -1.63, "rev-vdW-DF2": -1.3, "RPBE": -0.51}, {"member": "InP", "r²SCAN+rVV10": -1.56, "HSE06-D3(BJ)": -1.59, "rev-vdW-DF2": -1.3, "RPBE": -0.59}], "agreement": {"margin": 0.03, "all methods but RPBE": {"on_each_member's_sign": {"agree": 3, "disagree": 0}, "on_each_pair's_order": {"agree": 2, "disagree": 0, "too_close_to_tell": 1}}, "all methods": {"on_each_member's_sign": {"agree": 3, "disagree": 0}, "on_each_pair's_order": {"agree": 2, "disagree": 1}}, "HSE06-D3(BJ) against r²SCAN+rVV10": {"on_each_member's_sign": {"agree": 3, "disagree": 0}, "on_each_pair's_order": {"agree": 2, "disagree": 0, "too_close_to_tell": 1}, "mean_difference": -0.0633, "mean_absolute_difference_as_percent_of_the_mean_size": 3.9, "mean_absolute_difference_in_changes_between_members_as_percent_of_their_mean_size": 24.0}, "rev-vdW-DF2 against r²SCAN+rVV10": {"on_each_member's_sign": {"agree": 3, "disagree": 0}, "on_each_pair's_order": {"agree": 2, "disagree": 0, "too_close_to_tell": 1}, "mean_difference": 0.26, "mean_absolute_difference_as_percent_of_the_mean_size": 15.8, "mean_absolute_difference_in_changes_between_members_as_percent_of_their_mean_size": 0.0}, "RPBE against r²SCAN+rVV10": {"on_each_member's_sign": {"agree": 3, "disagree": 0}, "on_each_pair's_order": {"agree": 2, "disagree": 0, "too_close_to_tell": 1}, "mean_difference": 0.997, "mean_absolute_difference_as_percent_of_the_mean_size": 60.6, "mean_absolute_difference_in_changes_between_members_as_percent_of_their_mean_size": 32.0}}}]}